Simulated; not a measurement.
{"formula": "KCe2Cl6", "space_group": "C2/c", "property": "Bader charges", "method": {"name": "r²SCAN+U (U = 1 eV on Ce), with Bader's analysis of the density", "program": "our DFT code", "known_error": "In our tests on over 100 crystals, our DFT code's and VASP's mean charges of an element differed by 0.01 e in the median, and by about 0.3 e at most, in perchlorates, where our DFT code's match a calculation with all the electrons."}, "notes": ["A Bader charge is not an oxidation state: in a salt it's usually smaller, and in an alloy it also counts how the atoms share the space.", "Our own script averages the atoms' charges, and gives any maximum of the density on a bond between two like atoms of a non-metal or metalloid to those atoms.", "The remaining notes are on the crystal's structure and ground state.", "In our tests on UO₂, CeO₂ and CeF₃, the gap in r²SCAN+U was about 1 to 3 eV too narrow (against the measured gaps in Chen and Kaltsoyannis, J. Phys. Chem. C 126, 11426, 2022; Lukens et al., Chemical Science, 2023; and Itoh et al., Journal of Luminescence, 2009).", "r²SCAN+U can choose the wrong magnetic order, or give one to a crystal that really has none."], "caution": "The crystal's structure or ground state is in some doubt; see the notes after the results.", "structure": {"cell": {"a": 17.216, "b": 8.957, "c": 7.994, "beta": 103.61}, "sites": [["K", "4e", 0, 0.1635, 0.25], ["Ce", "8f", 0.2431, 0.0047, 0.8717], ["Cl", "8f", 0.1182, 0.0011, 0.0584], ["Cl", "8f", 0.1712, 0.3133, 0.3379], ["Cl", "8f", 0.1735, 0.3165, 0.8331]], "relaxed_in": "r²SCAN+U (U = 1 eV on Ce)", "starting_structure": "a calculated one from the Alexandria database"}, "values": {"mean_charges_e": {"K": 0.89, "Ce": 1.88, "Cl": -0.78}, "mean_basin_volumes_Å3": {"K": 21.4, "Ce": 21.0, "Cl": 31.0}}, "ground_state": {"method": "r²SCAN+U", "program": "our DFT code", "energy_above_hull_meV_per_atom": 0, "magnetic_order": "antiferromagnetic", "kind_of_order_is_decided_in_this_method": false}, "notes_on_the_results": {"notes": ["The basins leave out 17% of the cell, where the density is under 0.001 electrons per bohr³.", "The remaining notes are on the crystal's structure and ground state.", "The lowest calculated mixture of competing phases rests on the fitted energy of Ce, with which that metal's compounds are usually off by 0.1 eV for each of its atoms, and seldom by over 0.3. Alloys and other metal-rich compounds of Ce are left out in r²SCAN+U, and one of them might lower the mixture.", "The magnetic order is undecided, since the states that were compared may fill their orbitals differently.", "A distortion to a lower symmetry strains the crystal by up to 0.5% and shifts atoms by up to 0.07 Å, which is averaged out in the structure that is given."]}, "run_times": {"this_property": ["Our DFT code, r²SCAN+U single point with Bader charges (36 atoms, 36 k-points, spin-polarised): 16 min on 16 vCPUs (Intel Xeon)."]}}